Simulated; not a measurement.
{"formula": "AlH3", "space_group": "R-3c", "property": "relaxed structure and ground state", "method": {"name": "r²SCAN+D3", "program": "dft", "in_general": "The crystal is relaxed with density functional theory in a plane-wave PAW code, using r²SCAN+D3, with spin. That is r²SCAN, a meta-GGA functional, with the D3(BJ) correction for dispersion forces. DFT starts from a learned potential's guess (PET-MAD or PET-OMat) where that lies near the starting structure, and from the starting structure too where the guess goes far. A few collinear magnetic orders are tried wherever a moment survives, and the relaxation keeps the starting symmetry unless such an order lowers it. All this is at 0 K, for perfectly ordered crystals, without zero-point energy, spin–orbit coupling or a Hubbard U. D3 adds an attraction between pairs of atoms, whose strength goes by their elements and their numbers of neighbours. It is used with Becke–Johnson damping and without its three-body term. D4 has one, but its pair terms differ too, since they depend on charges and have other fitted numbers. In the binding between layers, chains or molecules, that difference outweighed the triples in about half of 38 crystals that we compared. For some elements the pairs' strength can change abruptly with the number of neighbours, which put steps of up to 75 meV per atom in the energies of their measured crystals as we scaled the cells. Such steps turned up with Cr, Mn, Fe, Co, Ni, Ge, Mo, Tc, Ru, Pd, In, Sn, W, Re, Tl and Pb, though seldom with some of them."}, "values": {"volume_Å3_per_atom": 8.11, "density_g_per_cm3": 1.54, "formation_energy_eV_per_atom": -0.08, "band_gap_eV": 3.21, "least_direct_gap_eV": 3.31, "magnetic_order": "none"}, "structure": {"cell": {"a": 4.379, "c": 11.719}, "sites": [["Al", "6b", 0, 0, 0], ["H", "18e", 0.3653, 0, 0.25]], "relaxed_in": "r²SCAN+D3", "starting_structure": "a calculated one from the Materials Project", "before_relaxation": {"space_group": "R-3c", "cell": {"a": 4.407, "c": 11.711}, "sites": [["Al", "6b", 0, 0, 0], ["H", "18e", 0.3674, 0, 0.25]]}}, "notes_on_the_results": {"notes": ["Relaxed AlH₃: space group R-3c, 8 atoms in the primitive cell, 8.11 Å³ per atom, 1.54 g/cm³", "Neighbours: Al has 6 H at 1.70 Å [AlH₆ octahedron]. H has 2 Al at 1.70 Å (139° apart). The shortest Al–Al distance is 3.19 Å.", "Formation energy: −0.080 eV per atom, from fcc Al (space group Fm-3m) and H₂ molecules.", "Magnetism: no moments survive from a start with parallel spins.", "Band gap (r²SCAN+D3): 3.21 eV, indirect, from a point near k = (0.14, 0.24, 0.87) to Γ. The least direct gap is 3.31 eV, at Γ. Here k is in the reciprocal axes of the conventional cell."]}, "run_times": {"this_calculation": ["r²SCAN+D3 single point, 2 runs (8 atoms): 3 s (5×5×5 k-mesh, spin-polarised) and 4 s (9×9×9 k-mesh) on 4 vCPUs (AMD EPYC).", "r²SCAN+D3 relaxation (8 atoms, 5×5×5 k-mesh, 7 steps): 5 s on 4 vCPUs (AMD EPYC).", "r²SCAN+D3 single point with band energies, 4 runs (8 atoms, 162 k-points): from 2 s (bands at 15 k-points) to 4 s (bands at 95 k-points) on 4 vCPUs (AMD EPYC), summing to 12 s.", "s-dftd3, D3 dispersion energies at several volumes (8 atoms): 1 s on 4 vCPUs (AMD EPYC).", "Together these used 1.7 vCPU-minutes."]}}